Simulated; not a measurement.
{"formula": "Na2PdCr2O8", "space_group": "P-1", "property": "orbital make-up of the electronic states", "method": {"name": "r²SCAN, with Löwdin's projections of the states", "program": "our DFT code", "known_error": "In our tests on 61 crystals, our DFT code and VASP agreed within 0.05 eV on a centre and 1 point on a share nine times in ten, but another choice of orbitals often changes a share by 10 to 60% of itself, and typically moves a centre by 0.1 eV, or by 0.3 for an early metal's d and 0.7 for a metal's p."}, "notes": ["Our DFT code projects the states on free atoms' orbitals, made orthogonal by Löwdin's method, and our own script averages over energy, so counts and shares are approximate.", "A shell's centre is the mean energy of the middle 80% of its filled states, over all its element's atoms, and its marks are the means around their 10% and 90% points. Its count includes its share of the bonds, so a formally empty shell has one too.", "What a shell has below the lowest energy that is counted, as in the 2s bands of N, O and F, is left out, so its count can be short.", "Energies are from the valence-band top, and states are counted down to −12 eV. A shell may have gaps between its marks, so its centre is a mean and needn't be a level. Weight in a distant band can pull a mark far out, and the centre too.", "The shares of the highest filled and the lowest empty state are means over any states that are degenerate with them. Those within 0.3 eV can differ, since a flatter band nearby can outweigh that state.", "The rest of the states lies in shells that aren't named, such as most elements' outer s, or in no orbital, as between the atoms. Most metals' empty p shells aren't projected on, so their neighbours' counts and shares take in part of that weight.", "The remaining notes are on the crystal's structure and ground state.", "In our tests on compounds of Rh, Ir, Pd, Pt or Au with oxygen or a halogen, the gap in r²SCAN was typically 30 to 50% narrower than HSE06's, which may itself be too wide."], "caution": "The crystal's structure or ground state is in some doubt; see the notes after the results.", "structure": {"cell": {"a": 5.341, "b": 5.474, "c": 7.17, "alpha": 63.65, "beta": 90.77, "gamma": 73.31}, "sites": [["Na", "2i", 0.2367, 0.1858, 0.3278], ["Pd", "1a", 0, 0, 0], ["Cr", "2i", 0.3773, 0.3801, 0.769], ["O", "2i", 0.211, 0.7179, 0.6303], ["O", "2i", 0.2242, 0.2396, -0.0225], ["O", "2i", 0.3155, 0.6465, 0.1454], ["O", "2i", 0.3864, 0.2144, 0.6304]], "relaxed_in": "r²SCAN", "starting_structure": "a calculated one from the Open Quantum Materials Database"}, "values": {"filled_shells": {"Pd 4d": {"electrons_per_atom": 8.4, "centre_eV": -1.59, "lower_mark_eV": -5.4, "upper_mark_eV": -0.1}, "Cr 3d": {"electrons_per_atom": 3.9, "centre_eV": -4.49, "lower_mark_eV": -5.5, "upper_mark_eV": -2.7}, "O 2p": {"electrons_per_atom": 4.7, "centre_eV": -3.13, "lower_mark_eV": -5.2, "upper_mark_eV": -1.1}}, "shares_within_0.3_eV_of_the_valence_band_top_percent": {"Pd 4d": 55, "O 2p": 39, "Cr 3d": 3, "the rest": 3}, "shares_within_0.3_eV_of_the_conduction_band_bottom_percent": {"Cr 3d": 38, "O 2p": 32, "Pd 4d": 22, "the rest": 7}, "shares_of_the_highest_filled_state_percent": {"Pd 4d": 51, "O 2p": 46, "Cr 3d": 2, "the rest": 1}, "shares_of_the_lowest_empty_state_percent": {"Cr 3d": 42, "O 2p": 30, "Pd 4d": 21, "the rest": 8}}, "ground_state": {"method": "r²SCAN", "program": "our DFT code", "energy_above_hull_meV_per_atom": 5, "magnetic_order": "none"}, "notes_on_the_results": {"notes": ["The remaining notes are on the crystal's structure and ground state.", "The crystal's relaxation moved far from the starting structure."]}, "run_times": {"this_property": ["Our DFT code, r²SCAN single point with density of states (13 atoms, 100 k-points, 1,089-point k-mesh for the density of states): 50 s on 16 vCPUs (Intel Xeon)."]}}